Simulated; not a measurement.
{"formula": "Mg4RhPd3", "space_group": "R-3m", "property": "electric field gradients and quadrupole couplings", "method": {"name": "r²SCAN", "program": "our DFT code", "known_error": "In our tests on 74 crystals, 83 quadrupole couplings of various elements lay typically 10% from the measured ones, and within 25% four times in five, though small ones can be far off."}, "notes": ["The gradients are for atoms at rest. Vzz is the tensor's principal value of largest size. A coupling is the size of eQVzz/h, for the isotope's tabulated quadrupole moment Q (Stone, IAEA, INDC(NDS)-0833, 2021). A site's number counts its element's sites in the structure's order."], "caution": "Some of these results are doubtful; see the notes after them.", "structure": {"cell": {"a": 4.429, "c": 21.656}, "sites": [["Mg", "6c", 0, 0, 0.1235], ["Mg", "6c", 0, 0, 0.3736], ["Rh", "3a", 0, 0, 0], ["Pd", "3b", 0, 0, 0.5], ["Pd", "6c", 0, 0, 0.2493]], "relaxed_in": "r²SCAN", "starting_structure": "a calculated one from the Alexandria database"}, "values": {"sites": {"Mg1": {"Vzz_1e21_V_per_m2": -0.14, "asymmetry": 0.0, "Vzz_axis": "along c (along its bonds to Pd and Rh)", "isotope": "25Mg", "quadrupole_coupling_size_MHz": 0.685, "highest_NQR_line_MHz": 0.205}, "Mg2": {"Vzz_1e21_V_per_m2": 0.15, "asymmetry": 0.0, "Vzz_axis": "along c (towards a neighbouring Pd)", "isotope": "25Mg", "quadrupole_coupling_size_MHz": 0.701, "highest_NQR_line_MHz": 0.21}, "Rh": {"Vzz_1e21_V_per_m2": -0.11, "asymmetry": 0.0}, "Pd1": {"Vzz_1e21_V_per_m2": 0.33, "asymmetry": 0.0, "isotope": "105Pd", "quadrupole_coupling_size_MHz": 5.26, "highest_NQR_line_MHz": 1.58}, "Pd2": {"Vzz_1e21_V_per_m2": 0.34, "asymmetry": 0.0, "isotope": "105Pd", "quadrupole_coupling_size_MHz": 5.48, "highest_NQR_line_MHz": 1.64}}}, "ground_state": {"method": "r²SCAN", "program": "our DFT code", "energy_above_hull_meV_per_atom": 2, "magnetic_order": "none"}, "notes_on_the_results": {"notes": ["The gradient at Pd1 and Pd2 is what is left of large parts that cancel. In our repeats of gradients over 0.3 × 10²¹ V/m² that passed our other checks, our DFT code's and VASP's sizes differed by over a quarter at 3 of 36 sites of Pd and 12 of 55 of Pt.", "At Rh, Pd1 and Pd2, a coarser mesh of k-points may change the gradient by up to a quarter, or by 0.04 × 10²¹ V/m² where it is small."]}, "run_times": {"this_property": ["Our DFT code, r²SCAN single point with electric field gradients, 2 runs (8 atoms): 7 s (1,728 k-points) and 15 s (4,000 k-points) on 16 vCPUs (AMD EPYC)."]}}